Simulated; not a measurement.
{"formula": "CaIr3Sn2", "space_group": "P6/mmm", "property": "relaxed structure and formation energy", "method": {"name": "r²SCAN", "program": "our DFT code", "known_error": "On alloys and other crystals with few anions or none in our tests, it missed measured formation enthalpies by 0.05 eV per atom and volumes by 1.5% on average. Its competing phases and elements may have used any of our builds. Put on one zero, their energies agreed within 0.13 meV per atom in nine of ten, but about one magnetic run in fifty ended in another state."}, "notes": ["A learned potential took the relaxation's first steps, and DFT finished it. No distortion of lower symmetry was looked for, except any that an order of spins or orbitals brings, so the crystal may be unstable against one.", "The values with spin–orbit coupling rest on a further run, with no atom moved. All the others leave it out. In our tests on six compounds, our DFT code and VASP differed by 0.01 eV per atom on average in the coupling's effect on the formation energy.", "The hull is built from a list of measured and predicted phases of these elements, in the same method. Most of those were relaxed by a learned potential and then loosely by DFT, which in a few left the potential's cell as it was.", "In our tests the cohesive energies of 22 transition metals missed by 0.4 eV per atom on average, and a compound carries its elements' errors in proportion.", "The states at the Fermi level are averaged over about 0.1 eV.", "The formation energy is relative to fcc Ca, fcc Ir and grey Sn.", "Our list of phases has no other structure of this formula, so none was compared.", "r²SCAN puts grey tin, the reference for Sn, about 0.1 eV per atom too far below white tin, the metal (against the real difference in Mehl et al., arXiv:2010.07168). So a metal's formation energy can be about 0.1 eV too high for each Sn atom, as our fit to measured intermetallics also finds, with a wide scatter. That changes its energy above the hull only where elemental Sn is a competing phase."], "values": {"formation_energy_eV_per_atom": -0.318, "energy_above_hull_meV_per_atom": 141, "cohesive_energy_eV_per_atom": 5.31, "band_gap_eV": 0.0, "states_at_fermi_level_per_eV_per_atom": 0.46, "unenhanced_sommerfeld_coefficient_mJ_per_K2_per_mol_of_atoms": 1.08, "density_g_per_cm3": 11.95, "volume_Å3_per_atom": 19.78, "magnetic_order": "none", "formation_energy_with_spin_orbit_eV_per_atom": -0.297, "band_gap_with_spin_orbit_eV": 0.0, "states_at_fermi_level_with_spin_orbit_per_eV_per_atom": 0.45, "dimensions_of_bonding": 3, "is_polar": false, "nearest_neighbours_Å": {"Ir–Sn": 2.65, "Ca–Sn": 3.33}, "neighbours": {"Ca": "6 Sn at 3.33 Å, 12 Ir at 3.54 Å and 2 Ca at 4.12 Å", "Ir": "4 Sn at 2.65 Å, 4 Ir at 2.88 Å and 4 Ca at 3.54 Å", "Sn": "6 Ir at 2.65 Å, 3 Ca at 3.33 Å and 3 Sn at 3.33 Å"}, "lowest_mixture_of_other_formulas": [{"formula": "CaIr4Sn6", "space_group": "I-42m", "share_of_atoms": 0.611, "formation_energy_eV_per_atom": -0.454, "structure_is_from": "OQMD"}, {"formula": "CaIr2", "space_group": "P6_3/mmc", "share_of_atoms": 0.333, "formation_energy_eV_per_atom": -0.545, "structure_is_by_analogy": true}, {"formula": "Ir", "share_of_atoms": 0.056}], "energy_above_that_mixture_meV_per_atom": 141}, "structure": {"cell": {"a": 5.769, "c": 4.117}, "sites": [["Ca", "1a", 0, 0, 0], ["Ir", "3g", 0.5, 0, 0.5], ["Sn", "2c", "1/3", "2/3", 0]], "relaxed_in": "r²SCAN", "before_relaxation": {"source": "a calculated one from the Alexandria database", "space_group": "P6/mmm", "cell": {"a": 5.81, "c": 4.161}, "sites": [["Ca", "1a", 0, 0, 0], ["Ir", "3g", 0.5, 0, 0.5], ["Sn", "2c", "1/3", "2/3", 0]]}}, "notes_on_the_results": {"notes": ["No lower state came from starting with parallel or opposed spins."]}, "run_times": {"relaxation_and_ground_state": ["The learned potential PET-MAD, first guess at the structure, which DFT may not use (6 atoms): 9 s on 4 vCPUs (AMD EPYC).", "Our DFT code, r²SCAN single point, 10 runs: from 7 s (6 atoms, 324 k-points, light settings) to 33 s (12 atoms, 162 k-points, spin-polarised, light settings) on 4 vCPUs (Intel Xeon), summing to 2.3 min.", "Our DFT code, r²SCAN single point, 2 runs (12 atoms, 180 k-points, spin-polarised, light settings): 12 to 13 s each on 16 vCPUs (Intel Xeon).", "Our DFT code, r²SCAN relaxation (6 atoms, 441 k-points, 4 steps): 11 s on 4 vCPUs (Intel Xeon).", "Our DFT code, r²SCAN relaxation (6 atoms, 972 k-points, 4 steps): 9 s on 16 vCPUs (Intel Xeon).", "Our DFT code, r²SCAN single point with band energies (6 atoms, 490 k-points, bands at 171 k-points): 16 s on 4 vCPUs (Intel Xeon).", "Our DFT code, r²SCAN single point with density of states (6 atoms, 175 k-points, 1,400-point k-mesh for the density of states): 11 s on 4 vCPUs (Intel Xeon).", "Our DFT code, r²SCAN+SOC single point with density of states (6 atoms, 175 k-points, 1,400-point k-mesh for the density of states): 20 s on 16 vCPUs (Intel Xeon).", "Together these used 27 vCPU-minutes."]}}